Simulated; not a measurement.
{"formula": "Ac2MgRuO6", "space_group": "Fm-3m", "property": "magnetocrystalline anisotropy and orbital moments", "method": {"name": "r²SCAN with spin–orbit coupling, in the projected form, by second variation, and then self-consistently", "program": "dft", "known_error": "Our tests hardly cover such a crystal, and so don't give its error. r²SCAN has no unique form for spins that can tilt. On 60 random magnets with small cells, in the DFT code but with older PAW data and coarser k-meshes, the spin–orbit part in its multicollinear form, which we trust less, differed from the projected form's by a median of 21%, and had the other sign for 6."}, "notes": ["With 4d and 5d ions we have set three insulators against measurements, whose sizes are uncertain by a factor of two or three. For SrRu₂O₆ and NaOsO₃ r²SCAN gave the measured easy axis, but a smaller size, by up to about five times, or fifteen with canting left out. For (NH₄)₂ReF₆, with rubidium standing in for its ammonium, it gave about twice the size that a powder's susceptibility suggests, and the other sign.", "The anisotropy is for 0 K, and includes the dipolar energy. We haven't tested the orbital moments against measurements.", "The remaining notes are on the crystal's structure and ground state.", "The magnetic orders were compared without spin–orbit coupling, which is strong on Ru, and can change which is lowest.", "r²SCAN can choose the wrong magnetic order, or give one to a crystal that really has none."], "caution": "The crystal's structure or ground state is in some doubt; see the notes after the results.", "structure": {"cell": {"a": 7.978}, "sites": [["Mg", "4a", 0, 0, 0], ["Ac", "8c", 0.25, 0.25, 0.25], ["Ru", "4b", 0.5, 0.5, 0.5], ["O", "24e", 0.2522, 0, 0]], "relaxed_in": "r²SCAN", "starting_structure": "a calculated one from the Alexandria database"}, "values": {"anisotropy_constant_MJ_per_m3": -3.26, "anisotropy_energy_meV_per_magnetic_atom": -2.6, "easy_plane_at_right_angles_to": "[1 −1 −1]", "direction_is_clear_of_the_known_error": null, "spin_magnetisation_T": 0.18, "orbital_moments_μB": {"spins along [1 −1 −1]": {"Ru": -0.005, "O": 0.003}, "spins along [110]": {"Ru": 0.069, "O": 0.004}}}, "ground_state": {"method": "r²SCAN", "program": "dft", "energy_above_hull_meV_per_atom": 0, "magnetic_order": "ferromagnetic"}, "notes_on_the_results": {"notes": ["These values may be far off, even in sign, since it is an insulator whose Ru has 3 of one spin's d orbitals, and 1 of the other's, over 80% full. If its 4d or 5d ion has four d electrons, as its orbitals' occupations suggest, spin–orbit coupling may really cancel the moment.", "Spin–orbit coupling is added to the collinear state by second variation, and then self-consistently. In r²SCAN the spin moments within atomic spheres are Ru 1.12, O 0.07 μB. Without spin–orbit coupling, and on a rough k-mesh, the gap is about 0.3 eV. With the coupling, the narrowest in the self-consistent runs is 0.22 eV.", "The spins come out lying in the plane at right angles to [1 −1 −1]. Along [1 −1 −1] they cost 2.58 meV per magnetic atom more, so K = −3.26 MJ/m³, to within about 0.01 from the k-points and their smearing. The order has less symmetry than the crystal, and these directions are for one of its domains.", "In meV per magnetic atom, the energy along [110] less that along [1 −1 −1] is made of −2.63 from spin–orbit coupling in second variation, +0.05 from making it self-consistent and +0.00 from the dipolar fields between the atoms (without a sample's shape). Half the change in each element's spin–orbit energy is Mg +0.00, Ac +1.04, Ru −3.84, O −0.10. That splits what two elements cause together equally between them, and would add up to the first part if second order were exact.", "Orbital moments are means over a site's atoms, projected on orthogonalised (Löwdin) atomic orbitals, in second variation, and positive where parallel to the atom's spin.", "The anisotropy field 2|K|/M would be 44.7 T, but no field, magnetic hardness or energy product is given as a value where μ₀M is under 0.2 T.", "The dipolar part is summed over the spin density of the run without spin–orbit coupling. It leaves out each atom's field on itself, taking an atom to be all the points that lie nearest to it.", "In its projected form, r²SCAN sees the spin density only along the direction that is being tested, so a tilt of the spins away from that direction has no exchange field.", "The finest k-mesh has 1,000 points, with a smearing of 0.05 eV. The directions are compared by their free energies at that smearing. The PAW data and the cutoff, of 594 eV, are the defaults of the DFT code.", "The remaining notes are on the crystal's structure and ground state.", "A distortion to a lower symmetry strains the crystal by up to 1.1% and shifts atoms by up to 0.02 Å, which is averaged out in the structure that is given.", "Without a U, the gap in r²SCAN of a compound with moments on an open d shell can be several times too narrow."]}, "run_times": {"this_property": ["r²SCAN single point (10 atoms, 5×5×5 k-mesh, spin-polarised): 83 s on 8 vCPUs (Intel Xeon).", "NumPy and SciPy, dipolar sum over the spin density: 48 s on 8 vCPUs (Intel Xeon).", "r²SCAN single point with force-theorem magnetic anisotropy, continued from the converged state (10 atoms, 5×5×5 k-mesh, 10×10×10 k-mesh for the non-self-consistent bands, spin-polarised): 5.7 min on 8 vCPUs (Intel Xeon).", "r²SCAN+SOC single point, 2 runs (10 atoms, 10×10×10 k-mesh, non-collinear): 2.6 to 3.4 min each on 8 vCPUs (Intel Xeon).", "Together these used 1.9 vCPU-hours."]}}